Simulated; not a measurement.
{"formula": "Ni2HfGa", "space_group": "P6_3/mmc", "property": "optical response and colour of a metal", "method": {"name": "r²SCAN", "program": "dft", "known_error": "In our tests on 21 metals, its reflectance near 633 nm missed the measured one by 4 percentage points in the median, but by 19 to 28 in copper, TiN and AuAl₂, and in an earlier test by 38 in VN."}, "notes": ["The spectrum is that of independent particles, without local fields or spin–orbit coupling. The free electrons' damping isn't calculated, but taken as 0.1 eV. The transitions between bands are smeared by 0.1 eV, and their lifetimes, which would smooth peaks and dips, are left out.", "A reflectance is a flat surface's at normal incidence, and the colour is that of its mirror reflection in daylight. They and ε are means over polarisations. The film is free-standing and has that mean ε, and the sunlight is AM1.5G. The sphere is far smaller than the wavelength, and a value for a range is a mean over photon energy. The dip is the lowest clear local minimum from 390 to 750 nm, and its place is only rough.", "The lowest plasmon is taken as the first energy at which ε₁ rises through zero with an ε₂ under 2, or under 5 if that zero is sharp. The strongest peak of energy loss can lie far higher. Over 8 eV ε₁ often grazes zero, so the plasmon can be many eV wide, and another zero could have counted. Its energy hasn't been tested against measurement."], "values": {"unscreened_plasma_energy_of_free_electrons_eV": 4.54, "least_unscreened_plasma_energy_over_polarisations_eV": 3.41, "polarisation_of_plasmon_and_onset": "across c", "lowest_plasmon_eV": 14.87, "interband_onset_eV": null, "reflectance_percent": {"450 nm": 43, "550 nm": 42, "633 nm": 41, "650 nm": 43}, "permittivity_at_633_nm": {"ε1": 2.7, "ε2": 11}, "dip_in_reflectance": {"wavelength_nm": 580, "reflectance_percent": 38}, "interband_ε2": {"0.5 eV": 20, "0.75 eV": 26, "1 eV": 29, "1.25 eV": 19, "1.5 eV": 17, "2 eV": 11, "3 eV": 14, "5 eV": 10}, "colour_CIELAB": {"L*": 70, "a*": -2, "b*": -3, "C*": 3}, "sunlight_absorbed_by_an_opaque_piece_percent": 48, "daylight_through_a_10_nm_film_percent": 33, "width_of_hyperbolic_range_eV": 0.0, "absorption_of_a_small_sphere_in_water_um2_per_um3": {"400 to 700 nm": 14, "700 to 1350 nm": 6.9}, "mean_interband_ε2_from_800_to_2500_nm": 23}, "structure": {"cell": {"a": 4.038, "c": 7.996}, "sites": [["Ni", "4f", "1/3", "2/3", 0.5853], ["Hf", "2c", "1/3", "2/3", 0.25], ["Ga", "2a", 0, 0, 0]], "relaxed_in": "r²SCAN", "starting_structure": "a calculated one from the Alexandria database"}, "ground_state": {"method": "r²SCAN", "program": "dft", "energy_above_hull_meV_per_atom": 0, "magnetic_order": "none"}, "notes_on_the_results": {"notes": ["The free electrons' plasma energy is 4.54 eV (5.0 across c and 3.4 along c). The plasmon is given for light polarised across c, where the crystal conducts best. That polarisation's ε₁ first rises through zero at 1.89 eV, but with an ε₂ of 11 that is too damped to count as a plasmon. The lowest zero that is sharp, or has little loss, is the plasmon at 14.87 eV.", "Up to 8 eV, the mean ε₂ of the transitions between bands has local peaks of 33 at 0.9 eV and 16 at 4.0 eV. For light polarised across c, the ε₂ of the transitions between bands is already over 1 at 0.3 eV, the lowest energy that is looked at, so no onset is given. A clear window, in which it stays under 1 just above the plasmon, is looked for only where the plasmon lies under 5 eV.", "Between 0.5 and 5 eV, a small sphere of it in water absorbs with its most prominent peak at 1.93 eV, where its cross-section for each volume is 15 μm² per μm³ and ε is 0.70 + 11i for the polarisation that absorbs most. By 5 eV that cross-section has risen further, to 47. The sphere's plasmon needs ε₁ near −3.5 and a small ε₂.", "From 0.60 eV to 1.89 eV, ε₁ is negative for one polarisation and positive for another, and that is the widest of several such stretches. But to count as hyperbolic it has to be larger in size than ε₂ in both, and no such range is 0.05 eV wide. Within that stretch it comes nearest at 1.08 eV, where ε is −21 + 26i across c and 14 + 21i along c."]}, "run_times": {"this_property": ["r²SCAN single point with independent-particle optics (8 atoms, 726 k-points, 142 bands, k·p interpolation between the k-points): 1.7 min on 4 vCPUs (AMD EPYC)."]}}